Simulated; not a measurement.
{"formula": "TaCo2Cu", "space_group": "P4/mmm", "property": "optical response and colour of a metal", "method": {"name": "r²SCAN", "program": "dft", "known_error": "In our tests on 21 metals, its reflectance near 633 nm missed the measured one by 4 percentage points in the median, but by 19 to 28 in copper, TiN and AuAl₂, and in an earlier test by 38 in VN."}, "notes": ["The spectrum is that of independent particles, without local fields or spin–orbit coupling. The free electrons' damping isn't calculated, but taken as 0.1 eV. The transitions between bands are smeared by 0.1 eV, and their lifetimes, which would smooth peaks and dips, are left out.", "A reflectance is a flat surface's at normal incidence, and the colour is that of its mirror reflection in daylight. They and ε are means over polarisations. The film is free-standing and has that mean ε, and the sunlight is AM1.5G. The sphere is far smaller than the wavelength, and a value for a range is a mean over photon energy. The dip is the lowest clear local minimum from 390 to 750 nm, and its place is only rough.", "r²SCAN puts the filled d bands of Cu too high, so any transitions from them begin too low, in a true metal by some tenths of an eV. These are the figures of the magnetic order that is given, and can change much with that order. The plasma energy and colour can be far off if the moments are false.", "The lowest plasmon is taken as the first energy at which ε₁ rises through zero with an ε₂ under 2, or under 5 if that zero is sharp. The strongest peak of energy loss can lie far higher. Over 8 eV ε₁ often grazes zero, so the plasmon can be many eV wide, and another zero could have counted. Its energy hasn't been tested against measurement.", "The remaining notes are on the crystal's structure and ground state.", "r²SCAN puts the magnetic metals Cr, Fe and Co too low in energy beside many of their compounds, so one that has been made can seem unstable, most of all where that element is among its competing phases."], "caution": "The crystal's structure or ground state is in some doubt; see the notes after the results.", "structure": {"cell": {"a": 3.81, "c": 3.334}, "sites": [["Ta", "1a", 0, 0, 0], ["Co", "2e", 0, 0.5, 0.5], ["Cu", "1c", 0.5, 0.5, 0]], "relaxed_in": "r²SCAN", "starting_structure": "a calculated one from the Alexandria database"}, "values": {"unscreened_plasma_energy_of_free_electrons_eV": 2.19, "least_unscreened_plasma_energy_over_polarisations_eV": 2.07, "polarisation_of_plasmon_and_onset": "along c", "lowest_plasmon_eV": 17.85, "interband_onset_eV": null, "reflectance_percent": {"450 nm": 62, "550 nm": 62, "633 nm": 61, "650 nm": 63}, "permittivity_at_633_nm": {"ε1": 6.9, "ε2": 37}, "dip_in_reflectance": {"wavelength_nm": 520, "reflectance_percent": 60}, "interband_ε2": {"0.5 eV": 21, "0.75 eV": 29, "1 eV": 36, "1.25 eV": 45, "1.5 eV": 42, "2 eV": 36, "3 eV": 29, "5 eV": 9.3}, "colour_CIELAB": {"L*": 82, "a*": 1, "b*": -1, "C*": 1}, "sunlight_absorbed_by_an_opaque_piece_percent": 39, "daylight_through_a_10_nm_film_percent": 11, "width_of_hyperbolic_range_eV": 0.0, "absorption_of_a_small_sphere_in_water_um2_per_um3": {"400 to 700 nm": 7.7, "700 to 1350 nm": 2.3}, "mean_interband_ε2_from_800_to_2500_nm": 36}, "ground_state": {"method": "r²SCAN", "program": "dft", "energy_above_hull_meV_per_atom": 92, "magnetic_order": "antiferromagnetic"}, "notes_on_the_results": {"notes": ["The free electrons' plasma energy is 2.19 eV (2.1 across c and 2.4 along c). The plasmon is given for light polarised along c, where the crystal conducts best. That polarisation's ε₁ first rises through zero at 0.30 eV, but with an ε₂ of 36 that is too damped to count as a plasmon. The lowest zero that is sharp, or has little loss, is the plasmon at 17.85 eV.", "Up to 8 eV, the mean ε₂ of the transitions between bands has a local peak of 46 at 1.3 eV. For light polarised along c, the ε₂ of the transitions between bands is already over 1 at 0.3 eV, the lowest energy that is looked at, so no onset is given. A clear window, in which it stays under 1 just above the plasmon, is looked for only where the plasmon lies under 5 eV.", "At 633 nm, by axis, ε is 11 + 41i across c and −1.2 + 29i along c.", "The absorption of a small sphere of it in water has no strong, clear peak between 0.5 and 5 eV, but rises to 58 μm² per μm³ by 5 eV. The sphere's plasmon needs ε₁ near −3.5 and a small ε₂.", "From 1.75 eV to 1.97 eV, ε₁ is negative for one polarisation and positive for another, and that is the widest of several such stretches. But to count as hyperbolic it has to be larger in size than ε₂ in both, and no such range is 0.05 eV wide. Within that stretch it comes nearest at 1.88 eV, where ε is 13 + 42i across c and −6.9 + 37i along c.", "The remaining notes are on the crystal's structure and ground state.", "Another structure of this formula, one built by analogy with a form of TaRh₂Cu, in space group Fm-3m, lies 58 meV per atom below the crystal.", "DFT often gives a metal weak moments that the real one lacks, so this one's may not be real."]}, "run_times": {"this_property": ["r²SCAN single point with independent-particle optics (8 atoms, 2,250 k-points, 129 bands, k·p interpolation between the k-points, spin-polarised): 1.8 min on 16 vCPUs (AMD EPYC)."]}}